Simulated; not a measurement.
{"formula": "KOsONCl5", "space_group": "P2_1/m", "property": "band gap", "method": {"name": "HSE06, without phonons or spin–orbit coupling", "program": "dft", "known_error": "In our one test on a magnet of a 4d or 5d metal HSE06's gap was about 2 eV wider than the measured one, and in 44 magnetic insulators of 3d metals it missed by 0.7 eV on average."}, "notes": ["Whether the gap is direct is judged in the zone of the magnetic cell, which is twice as large as the crystal's primitive cell and folds its bands.", "Spin–orbit coupling, which is left out, may change this gap.", "An atomic sphere holds only a third to three quarters of a 4d or 5d ion's spin.", "The remaining notes are on the crystal's structure and ground state.", "The magnetic orders were compared without spin–orbit coupling, which is strong on Os, and can change which is lowest.", "r²SCAN+rVV10 can choose the wrong magnetic order, or give one to a crystal that really has none."], "structure": {"cell": {"a": 5.763, "b": 6.783, "c": 11.186, "beta": 100.55}, "sites": [["K", "2e", 0.2314, 0.25, 0.4112], ["Os", "2e", 0.0556, 0.25, 0.7705], ["O", "2e", 0.4386, 0.25, 0.9774], ["N", "2e", 0.2842, 0.25, 0.8972], ["Cl", "2e", 0.7555, 0.25, 0.5935], ["Cl", "4f", 0.1594, 0.5049, 0.1544], ["Cl", "4f", 0.2397, 0.007, 0.6705]], "relaxed_in": "r²SCAN+rVV10", "starting_structure": "a calculated one from the Open Quantum Materials Database"}, "values": {"band_gap_eV": 2.03, "gap_type": "direct", "least_direct_gap_eV": 2.03, "band_gap_with_spin_orbit_eV": null, "sizes_of_the_largest_moments_within_atomic_spheres_μB": {"Os": 0.45}}, "ground_state": {"method": "r²SCAN+rVV10", "program": "dft", "energy_above_hull_meV_per_atom": 17, "band_gap_eV": 1.08, "band_gap_with_spin_orbit_eV": 1.01, "magnetic_order": "antiferromagnetic"}, "notes_on_the_results": {"notes": ["HSE06 with spin–orbit coupling isn't set up here for magnets. The change that the coupling makes in r²SCAN+rVV10 would leave a gap of 1.96 eV, but what it does to this partly filled shell there needn't hold in HSE06.", "The remaining notes are on the crystal's structure and ground state.", "Started from a learned potential's guess instead, DFT relaxes the crystal into another form, with space group P2_1/m and 24.91 Å³ per atom, which is 4 meV per atom lower."]}, "run_times": {"this_property": ["HSE06 single point with band energies (36 atoms, 8 k-points, bands at 7 k-points, spin-polarised): 2.3 min on 32 vCPUs (Intel Xeon)."]}}